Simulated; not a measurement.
{"formula": "CaIrN", "space_group": "P4_2/mmc", "property": "Mössbauer parameters", "of": {"nucleus": "193Ir"}, "method": {"name": "r²SCAN", "program": "dft", "known_error": "These runs use's own PAW data, which differ from the ground state's."}, "notes": ["Spin–orbit coupling is left out, which can move the gradients at and beside Ir. In our tests it moved some heavy elements' by next to nothing, and Bi's in Bi₂Se₃ by over half."], "values": {"sites": {"Ir": {"isomer_shift_mm_per_s": 1.7, "quadrupole_splitting_mm_per_s": -8.88, "Vzz_1e21_V_per_m2": -57.5, "asymmetry": 0.1, "Vzz_axis": "at right angles to c (towards a neighbouring N)"}}}, "structure": {"cell": {"a": 3.714, "c": 7.203}, "sites": [["Ca", "2e", 0, 0, 0.25], ["Ir", "2b", 0.5, 0.5, 0], ["N", "2c", 0, 0.5, 0]], "relaxed_in": "r²SCAN", "starting_structure": "a calculated one from the Alexandria database"}, "ground_state": {"method": "r²SCAN", "program": "dft", "energy_above_hull_meV_per_atom": 0, "magnetic_order": "none"}, "notes_on_the_results": {"notes": ["The parameters are for atoms at rest. Velocities are for the γ ray of 73 keV. The splitting has the sign of eQVzz, for the ground level's tabulated quadrupole moment Q of +751 mb (Stone, IAEA, INDC(NDS)-0833, 2021).", "At Ir, a coarser mesh of k-points changes the quadrupole splitting by 0.52 mm/s.", "By Löwdin's projections in the DFT code, Ir's d orbitals hold 7.76 electrons, and dxy + dx²−y² − (dxz + dyz)/2 − dz² is +1.04, with z along the axis of Vzz. These counts move charge from anions to cations, so they compare only between sites with like neighbours, and to about 0.03 electron. A positive imbalance makes Vzz more positive, but uneven p orbitals, which aren't counted, often outweigh it.", "The isomer shift is against Ir metal, from the density at the nucleus by a straight line that is fitted to the measured shifts of 7 sites. So few sites make the known error itself unsure, and five of them are complex ions, which we calculated in salts of our own choice."]}, "run_times": {"this_property": ["r²SCAN single point with electric field gradients (6 atoms, 3,872 k-points): 66 s on 4 vCPUs (Intel Xeon).", "r²SCAN single point with electric field gradients on a coarser k-mesh as a check (6 atoms, 1,728 k-points): 31 s on 4 vCPUs (Intel Xeon).", "r²SCAN single point (6 atoms, 968 k-points): 14 s on 4 vCPUs (AMD EPYC).", "Together these used 7.4 vCPU-minutes."]}}